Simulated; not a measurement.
{"series": "OH on the dangling bonds in a stack of SiO₂ on Si(110)", "what_changes": "the site", "about": "These values are gathered from the members' own records, and the series may have further members that aren't given here. A pair of members is compared in the methods that have both. The methods disagree on it if two put it in opposite orders, each by more than any stated margin, and it's otherwise too close to tell if one is within that margin. Signs are counted likewise. A percentage is null where the mean size is within the margin. Agreement between methods doesn't show that they're right.", "quantities": [{"quantity": "the binding energy against the free atoms or radicals, in eV, with the Fermi level at mid-gap in Si", "methods_and_checks": ["Plane-wave PAW DFT, with waves that fade out about a cutoff of 510 eV and end at 561, the one k-point (¼, ¼, ¼) and 0.01 eV of Gaussian smearing. The meta-GGA r²SCAN and the screened hybrid HSE06 each relaxed all the atoms, at a fixed lattice. The learned potential PET-MAD proposed the forms. Each defect is in its lowest held charge, and a group such as OH is whole unless a note says otherwise. A layer's band edges are calculated apart, in the same functional on a k-mesh, and lined up by the potential at its inner atoms. They are the bulk material's, and lack a thin layer's confinement, though a monolayer's are those of the lone sheet. A crystal's have r²SCAN's shift from spin–orbit coupling, which nothing else has, and a glass's lie in the tails of its bands. Against 10 measured activation energies of H₂'s reaction with dangling bonds and of the H's loss, with zero-point terms, HSE06 was 0.35 eV off on average (16% of their size). That missed our marks, but beat predicting no change between like cases. The others' mean misses were: HISS 0.36 eV (17%), r²SCAN 0.39 eV (18%). At the Si and Ge of a channel, its barriers counted from H₂ in the gas were on average 0.33 eV too low (21%), and its energies to free an H atom 0.48 eV too high (18%). Some of the measured barriers count from H₂ dissolved in the oxide, which could move that first error by 0.1 eV (6%) either way. Those are all in Si, SiGe, SiC or SiO₂, and no other material's, passivant's or step's energy was checked. r²SCAN's anharmonic X–H stretches were on average 2.6% from 12 measured ones, some of them on free surfaces. That failed our check, as it did no better between like cases than predicting no change. Against 10 measured levels of dangling bonds at Si and SiC under SiO₂, HSE06 was 0.58 eV off on average (28% of the gap). That failed our check, as it did no better between like cases than predicting no change. On Si its +1/0 levels were on average 0.31 eV too low (28%), and its 0/−1 levels 0.13 eV too high (12%). On SiC those of a C adatom over a second-layer C, which may not be the measured centre, were 2.01 eV too high (62%). Against 46 measured levels of main-group defects in bulk crystals, placed in the middle of such stacks' channels, HSE06 gave a value for 43, and was 0.13 eV off on average (7% of the gap). That missed our marks, but beat predicting no change between like cases. Against 24 measured levels of transition metals placed likewise, HSE06 was 0.18 eV off on average (13% of the gap). That passed our check. Against 9 measured levels in insulators, which are less surely assigned, HSE06 gave a value for 7, and was 0.54 eV off on average (8% of the insulator's calculated gap), mostly too low. That missed our marks, but beat predicting no change between like cases. Against 36 measured valence offsets at insulators, HSE06 was 0.73 eV off on average (36% of their size), mostly too low. That missed our marks, but beat predicting no change between like cases. HSE06's isotropic hyperfine couplings were a median of 22% from 9 measured ones. That missed our marks, but beat predicting no change between like cases. For SiO₂ on Si(110), the HSE06 barrier for holes from Si into amorphous SiO₂, as a mean over its interfaces, is 0.91 eV (20%) under the median of 4 laboratories' measurements. For SiO₂ on Si(110), the HSE06 barrier for electrons from the valence edge of Si into amorphous SiO₂, as a mean over its interfaces, is 0.33 eV (8%) under the median of 2 laboratories' measurements."], "members": [{"member": "a dangling bond on Si, backed by three O, at H127, 4.3 Å into the amorphous SiO₂ from interface 2, Si(110) under SiO₂", "note": "At mid-gap HSE06 has the charge +1 when bare, and 0 with the passivant. The stack was built round an H atom at this site, so a larger passivant may have less room than one that was there as the insulator grew.", "HSE06": 5.66, "HISS": 5.7, "r²SCAN": 5.86}, {"member": "a dangling bond on Si, backed by three Si (a centre of the Pb family), at H124, 0.8 Å into the Si from interface 2, Si(110) under SiO₂", "note": "The stack was built round an H atom at this site, so a larger passivant may have less room than one that was there as the insulator grew.", "HSE06": 4.28, "HISS": 4.39, "r²SCAN": 4.4}, {"member": "a dangling bond on Si, backed by two O and one Si, at H123, 1.4 Å into the amorphous SiO₂ from interface 1, Si(110) under SiO₂", "note": "At mid-gap HSE06 has the charge +1 when bare, and 0 with the passivant. The stack was built round an H atom at this site, so a larger passivant may have less room than one that was there as the insulator grew.", "HSE06": 5.33, "HISS": 5.45, "r²SCAN": 5.52}], "agreement": {"margin": 0.05, "all methods": {"on_each_member's_sign": {"agree": 3, "disagree": 0}, "on_each_pair's_order": {"agree": 3, "disagree": 0}}, "HISS against HSE06": {"on_each_member's_sign": {"agree": 3, "disagree": 0}, "on_each_pair's_order": {"agree": 3, "disagree": 0}, "mean_difference": 0.09, "mean_absolute_difference_as_percent_of_the_mean_size": 1.8, "mean_absolute_difference_in_changes_between_members_as_percent_of_their_mean_size": 5.8}, "r²SCAN against HSE06": {"on_each_member's_sign": {"agree": 3, "disagree": 0}, "on_each_pair's_order": {"agree": 3, "disagree": 0}, "mean_difference": 0.17, "mean_absolute_difference_as_percent_of_the_mean_size": 3.3, "mean_absolute_difference_in_changes_between_members_as_percent_of_their_mean_size": 5.8}}}, {"quantity": "the energy that passivation takes up, in eV, with atoms exchanged with their elements and the Fermi level at mid-gap in Si", "methods_and_checks": ["Plane-wave PAW DFT, with waves that fade out about a cutoff of 510 eV and end at 561, the one k-point (¼, ¼, ¼) and 0.01 eV of Gaussian smearing. The meta-GGA r²SCAN and the screened hybrid HSE06 each relaxed all the atoms, at a fixed lattice. The learned potential PET-MAD proposed the forms. Each defect is in its lowest held charge, and a group such as OH is whole unless a note says otherwise. A layer's band edges are calculated apart, in the same functional on a k-mesh, and lined up by the potential at its inner atoms. They are the bulk material's, and lack a thin layer's confinement, though a monolayer's are those of the lone sheet. A crystal's have r²SCAN's shift from spin–orbit coupling, which nothing else has, and a glass's lie in the tails of its bands. Against 10 measured activation energies of H₂'s reaction with dangling bonds and of the H's loss, with zero-point terms, HSE06 was 0.35 eV off on average (16% of their size). That missed our marks, but beat predicting no change between like cases. The others' mean misses were: HISS 0.36 eV (17%), r²SCAN 0.39 eV (18%). At the Si and Ge of a channel, its barriers counted from H₂ in the gas were on average 0.33 eV too low (21%), and its energies to free an H atom 0.48 eV too high (18%). Some of the measured barriers count from H₂ dissolved in the oxide, which could move that first error by 0.1 eV (6%) either way. Those are all in Si, SiGe, SiC or SiO₂, and no other material's, passivant's or step's energy was checked. r²SCAN's anharmonic X–H stretches were on average 2.6% from 12 measured ones, some of them on free surfaces. That failed our check, as it did no better between like cases than predicting no change. Against 10 measured levels of dangling bonds at Si and SiC under SiO₂, HSE06 was 0.58 eV off on average (28% of the gap). That failed our check, as it did no better between like cases than predicting no change. On Si its +1/0 levels were on average 0.31 eV too low (28%), and its 0/−1 levels 0.13 eV too high (12%). On SiC those of a C adatom over a second-layer C, which may not be the measured centre, were 2.01 eV too high (62%). Against 46 measured levels of main-group defects in bulk crystals, placed in the middle of such stacks' channels, HSE06 gave a value for 43, and was 0.13 eV off on average (7% of the gap). That missed our marks, but beat predicting no change between like cases. Against 24 measured levels of transition metals placed likewise, HSE06 was 0.18 eV off on average (13% of the gap). That passed our check. Against 9 measured levels in insulators, which are less surely assigned, HSE06 gave a value for 7, and was 0.54 eV off on average (8% of the insulator's calculated gap), mostly too low. That missed our marks, but beat predicting no change between like cases. Against 36 measured valence offsets at insulators, HSE06 was 0.73 eV off on average (36% of their size), mostly too low. That missed our marks, but beat predicting no change between like cases. HSE06's isotropic hyperfine couplings were a median of 22% from 9 measured ones. That missed our marks, but beat predicting no change between like cases. For SiO₂ on Si(110), the HSE06 barrier for holes from Si into amorphous SiO₂, as a mean over its interfaces, is 0.91 eV (20%) under the median of 4 laboratories' measurements. For SiO₂ on Si(110), the HSE06 barrier for electrons from the valence edge of Si into amorphous SiO₂, as a mean over its interfaces, is 0.33 eV (8%) under the median of 2 laboratories' measurements."], "members": [{"member": "a dangling bond on Si, backed by three O, at H127, 4.3 Å into the amorphous SiO₂ from interface 2, Si(110) under SiO₂", "note": "At mid-gap HSE06 has the charge +1 when bare, and 0 with the passivant. The stack was built round an H atom at this site, so a larger passivant may have less room than one that was there as the insulator grew.", "HSE06": -5.27, "HISS": -5.47, "r²SCAN": -5.41}, {"member": "a dangling bond on Si, backed by three Si (a centre of the Pb family), at H124, 0.8 Å into the Si from interface 2, Si(110) under SiO₂", "note": "The stack was built round an H atom at this site, so a larger passivant may have less room than one that was there as the insulator grew.", "HSE06": -3.89, "HISS": -4.16, "r²SCAN": -3.95}, {"member": "a dangling bond on Si, backed by two O and one Si, at H123, 1.4 Å into the amorphous SiO₂ from interface 1, Si(110) under SiO₂", "note": "At mid-gap HSE06 has the charge +1 when bare, and 0 with the passivant. The stack was built round an H atom at this site, so a larger passivant may have less room than one that was there as the insulator grew.", "HSE06": -4.94, "HISS": -5.23, "r²SCAN": -5.07}], "agreement": {"margin": 0.05, "all methods": {"on_each_member's_sign": {"agree": 3, "disagree": 0}, "on_each_pair's_order": {"agree": 3, "disagree": 0}}, "HISS against HSE06": {"on_each_member's_sign": {"agree": 3, "disagree": 0}, "on_each_pair's_order": {"agree": 3, "disagree": 0}, "mean_difference": -0.253, "mean_absolute_difference_as_percent_of_the_mean_size": 5.4, "mean_absolute_difference_in_changes_between_members_as_percent_of_their_mean_size": 6.5}, "r²SCAN against HSE06": {"on_each_member's_sign": {"agree": 3, "disagree": 0}, "on_each_pair's_order": {"agree": 3, "disagree": 0}, "mean_difference": -0.11, "mean_absolute_difference_as_percent_of_the_mean_size": 2.3, "mean_absolute_difference_in_changes_between_members_as_percent_of_their_mean_size": 5.8}}}]}